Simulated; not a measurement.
{"formula": "Ba2TiSe4", "space_group": "P2_1/m", "property": "relaxed structure and formation energy", "method": {"name": "r²SCAN+rVV10", "program": "dft", "known_error": "On compounds with a large volume per atom in our tests, it missed measured formation enthalpies by 0.06 eV per atom and volumes by 1.7% on average. Its competing phases and elements may have used any of our builds. Put on one zero, their energies agreed within 0.13 meV per atom in nine of ten, but about one magnetic run in fifty ended in another state."}, "notes": ["A learned potential took the relaxation's first steps, and DFT finished it. No distortion of lower symmetry was looked for, except any that an order of spins or orbitals brings, so the crystal may be unstable against one.", "The hull is built from a list of measured and predicted phases of these elements, in the same method. Most of those were relaxed by a learned potential and then loosely by DFT, which in a few left the potential's cell as it was.", "In our tests the cohesive energies of 22 transition metals missed by 0.4 eV per atom on average, and a compound carries its elements' errors in proportion.", "A label such as Ba1 counts that element's sites, in the structure's order.", "The formation energy is relative to bcc Ba, ω-Ti (lower in r²SCAN+rVV10 than its usual form) and trigonal Se.", "The gap in r²SCAN+rVV10 is typically 20 to 30% too narrow, by our tests."], "structure": {"cell": {"a": 7.06, "b": 7.023, "c": 9.27, "beta": 109.28}, "sites": [["Ba", "2e", 0.2087, 0.25, 0.0408], ["Ba", "2e", 0.2935, 0.25, 0.5792], ["Ti", "2e", 0.791, 0.25, 0.2096], ["Se", "2e", 0.5793, 0.25, 0.3633], ["Se", "2e", 0.6269, 0.25, 0.9398], ["Se", "4f", 0.0157, 0.5088, 0.2754]], "relaxed_in": "r²SCAN+rVV10", "before_relaxation": {"source": "a calculated one from the Alexandria database", "space_group": "P2_1/m", "cell": {"a": 7.252, "b": 7.125, "c": 9.303, "beta": 108.76}, "sites": [["Ba", "2e", 0.2138, 0.25, 0.0441], ["Ba", "2e", 0.2848, 0.25, 0.5747], ["Ti", "2e", 0.7856, 0.25, 0.2066], ["Se", "2e", 0.5799, 0.25, 0.3641], ["Se", "2e", 0.6205, 0.25, 0.9386], ["Se", "4f", 0.0069, 0.5075, 0.2706]]}}, "values": {"formation_energy_eV_per_atom": -1.971, "energy_above_hull_meV_per_atom": 0, "cohesive_energy_eV_per_atom": 4.85, "band_gap_eV": 2.16, "gap_is_direct": false, "least_direct_gap_eV": 2.18, "density_g_per_cm3": 4.89, "volume_Å3_per_atom": 30.99, "magnetic_order": "none", "dimensions_of_bonding": 3, "is_polar": false, "nearest_neighbours_Å": {"Ti–Se": 2.36, "Ba–Se": 3.26}, "neighbours": {"Ba1": "9 Se at 3.26 to 3.90 Å and 2 Ti at 3.77 and 3.89 Å", "Ba2": "8 Se at 3.28 to 3.62 Å", "Ti": "4 Se (2 at 2.36 and 2 at 2.38 Å) [TiSe₄ tetrahedron, angles 101 to 116°]", "Se1": "1 Ti at 2.38 Å and 4 Ba (1 at 3.26, 1 at 3.28 and 2 at 3.62 Å)", "Se2": "1 Ti at 2.38 Å and 5 Ba at 3.38 to 3.90 Å", "Se3": "1 Ti at 2.36 Å and 4 Ba (1 at 3.30, 2 at 3.38 and 1 at 3.44 Å)"}, "lowest_mixture_of_other_formulas": [{"formula": "Ba3TiSe5", "space_group": "I4/mcm", "share_of_atoms": 0.643, "formation_energy_eV_per_atom": -2.067, "structure_is_by_analogy": true}, {"formula": "BaTiSe3", "space_group": "P6_3/mmc", "share_of_atoms": 0.357, "formation_energy_eV_per_atom": -1.766, "structure_is_from": "the Materials Project"}], "energy_above_that_mixture_meV_per_atom": -11}, "notes_on_the_results": {"notes": ["Through its 9 Se, Ba1 shares faces with 4 Ba and 1 Ti, edges with 4 Ba and 3 Ti, and corners with 9 Ba. Through its 8 Se, Ba2 shares faces with 2 Ba, edges with 6 Ba and 3 Ti, and corners with 7 Ba and 2 Ti. Through its 4 Se, Ti shares a face with 1 Ba, edges with 6 Ba, and corners with 2 Ba.", "Another structure of this formula, one built by analogy with a form of Ba₂TiS₄, in space group Pnma, lies 11 meV per atom above the crystal.", "The relaxed crystal is itself among the listed phases, one from Alexandria.", "No moments survive from a start with parallel spins.", "The band gap is indirect, from a point near k = (0.44, 0, 0.19) to a point near k = (0.24, 0, 0.05). At their nearest, the two edges' k-points lie 0.24 Å⁻¹ apart. The least direct gap lies at a point near k = (0.31, 0, 0.08). Here k is in the reciprocal axes of the conventional cell."]}, "run_times": {"relaxation_and_ground_state": ["The learned potential PET-MAD, first guess at the structure, which DFT may not use (14 atoms): 9 s on 4 vCPUs (AMD EPYC).", "r²SCAN+rVV10 single point (14 atoms, 24 k-points, spin-polarised): 30 s on 4 vCPUs (AMD EPYC).", "r²SCAN+rVV10 single point (14 atoms, 96 k-points): 14 s on 16 vCPUs (AMD EPYC).", "r²SCAN+rVV10 relaxation (14 atoms, 24 k-points, 6 steps): 14 s on 16 vCPUs (AMD EPYC).", "r²SCAN+rVV10 single point with band energies, 3 runs (14 atoms, 24 k-points): from 11 s (bands at 30 k-points) to 19 s (bands at 76 k-points) on 16 vCPUs (AMD EPYC), summing to 43 s.", "Together these used 22 vCPU-minutes."]}}